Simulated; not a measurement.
{"formula": "ThN", "space_group": "Fm-3m", "property": "relaxed structure and ground state", "method": {"name": "rev-vdW-DF2", "program": "VASP 6.6.1", "in_general": "The crystal is relaxed with density functional theory in VASP, a plane-wave PAW code, using rev-vdW-DF2, a nonlocal van der Waals functional, with spin. DFT starts from a learned potential's guess (PET-MAD or PET-OMat) where that lies near the starting structure, and from the starting structure too where the guess goes far. A few collinear magnetic orders are tried wherever a moment survives, and the relaxation keeps the starting symmetry unless such an order lowers it. All this is at 0 K, for perfectly ordered crystals, without zero-point energy, spin–orbit coupling or a Hubbard U. VASP gives the energies, forces and stresses, and our own optimiser moves the atoms and the cell, with the stress corrected for the finite cutoff."}, "notes": ["Thorium has no stable isotope, so this crystal is radioactive."], "values": {"volume_Å3_per_atom": 17.15, "density_g_per_cm3": 11.91, "formation_energy_eV_per_atom": -1.728, "band_gap_eV": 0.0, "magnetic_order": "none"}, "structure": {"cell": {"a": 5.157}, "sites": [["Th", "4a", 0, 0, 0], ["N", "4b", 0.5, 0.5, 0.5]], "relaxed_in": "rev-vdW-DF2", "starting_structure": "a measured one from the Crystallography Open Database", "before_relaxation": {"space_group": "Fm-3m", "cell": {"a": 5.15}, "sites": [["Th", "4a", 0, 0, 0], ["N", "4b", 0.5, 0.5, 0.5]]}}, "measured": ["Measured at an unlisted temperature: a = 5.150 Å (Holleck and Smailos, Journal of Nuclear Materials 91, 237, 1980; COD 1538279). The relaxed volume is 0.4% larger."], "notes_on_the_results": {"notes": ["Relaxed ThN: space group Fm-3m, 2 atoms in the primitive cell, 17.15 Å³ per atom, 11.91 g/cm³", "Neighbours: Th has 6 N at 2.58 Å and 12 Th at 3.65 Å [ThN₆ octahedron]. N has 6 Th at 2.58 Å.", "Formation energy: −1.728 eV per atom, from fcc Th (space group Fm-3m) and N₂ molecules.", "Magnetism: no moments. No lower state came from starting with parallel spins. The first, coarse run had moments, which died in the relaxation.", "Band gap (rev-vdW-DF2): none, so it is a metal. The density of states at the Fermi level, averaged over about 0.1 eV, is 0.52 per eV per atom."]}, "run_times": {"this_calculation": ["VASP, rev-vdW-DF2 single point, 3 runs (2 atoms, light settings): from 12 s (11×11×11 k-mesh) to 17 s (11×11×11 k-mesh, spin-polarised) on 16 vCPUs (AMD EPYC), summing to 46 s.", "The learned potential PET-OMat, finite-difference Hessian to precondition DFT's relaxation, 3 runs (2 atoms): 7 to 9 s each on 4 vCPUs (Intel Xeon), summing to 24 s.", "VASP, rev-vdW-DF2 relaxation, 3 runs (2 atoms, 3 steps): from 48 s (15×15×15 k-mesh) to 68 s (11×11×11 k-mesh, spin-polarised) on 16 vCPUs (AMD EPYC), summing to 3.0 min.", "VASP, rev-vdW-DF2 single point with band energies (2 atoms, 11×11×11 k-mesh, bands at 132 k-points): 21 s on 16 vCPUs (AMD EPYC).", "Together these used 67 vCPU-minutes."]}}